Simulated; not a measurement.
{"formula": "K2H2S", "space_group": "I4/mmm", "property": "effective masses", "method": {"name": "r²SCAN without spin–orbit coupling or phonons, as the bare bands' conductivity masses, averaged over each edge's carriers at 300 K", "program": "The DFT code and BoltzTraP2 26.3.1", "known_error": "We have no test on bands as narrow as its holes', whose masses depend strongly on the functional, and whose real carriers often hop as small polarons, while in our tests the electrons' masses of 12 semiconductors were 8% off HSE06's."}, "notes": ["A carrier's mass is the harmonic mean over directions.", "The distance to the next band is the least at one k-point, among the states within 0.1 eV of the edge.", "Coordinates of k are in the reciprocal axes of the conventional cell.", "The remaining notes are on the crystal's structure and ground state.", "The gap in r²SCAN is typically 20 to 30% too narrow, by our tests."], "values": {"electron_mass_mₑ": 0.61, "electron_masses_by_direction_mₑ": {"in the ab plane": 1.5, "along c": 0.28}, "electron_density_of_states_mass_mₑ": 1.3, "effective_density_of_conduction_states_at_300_K_per_cm3": 3.7e+19, "conduction_bottom_at": "near k = (0, 0, 0.46)", "distance_to_the_next_conduction_band_eV": 1.64, "hole_mass_mₑ": 4.0, "hole_masses_by_direction_mₑ": {"in the ab plane": 6.0, "along c": 2.4}, "hole_density_of_states_mass_mₑ": 6.4, "effective_density_of_valence_states_at_300_K_per_cm3": 4.1e+20, "valence_top_at": "zone-boundary point k = (0.5, 0.5, 0.5)", "distance_to_the_next_valence_band_eV": 0.1}, "structure": {"cell": {"a": 5.358, "c": 7.142}, "sites": [["K", "4d", 0, 0.5, 0.25], ["H", "4e", 0, 0, 0.4473], ["S", "2a", 0, 0, 0]], "relaxed_in": "r²SCAN", "starting_structure": "a calculated one from the Alexandria database"}, "ground_state": {"method": "r²SCAN", "program": "dft", "energy_above_hull_meV_per_atom": 0, "magnetic_order": "none"}, "run_times": {"this_property": ["r²SCAN single point with band energies, 7 runs (5 atoms, 5×5×5 k-mesh): from 5 s (bands at 1 k-point) to 13 s (bands at 280 k-points) on 4 vCPUs (Intel Xeon), summing to 58 s.", "BoltzTraP2, band interpolation and Boltzmann transport (5 atoms, 4 bands, 805 irreducible k-points): 43 s on 4 vCPUs (AMD EPYC).", "Together these used 6.7 vCPU-minutes."]}}